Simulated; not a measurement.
{"formula": "Sr2Pt3In4", "space_group": "P-62m", "property": "relaxed structure and formation energy", "method": {"name": "r²SCAN", "program": "our DFT code", "known_error": "On alloys and other crystals with few anions or none in our tests, it missed measured formation enthalpies by 0.05 eV per atom and volumes by 1.5% on average. Its competing phases and elements may have used any of our builds. Put on one zero, their energies agreed within 0.13 meV per atom in nine of ten, but about one magnetic run in fifty ended in another state."}, "notes": ["A learned potential took the relaxation's first steps, and DFT finished it. No distortion of lower symmetry was looked for, except any that an order of spins or orbitals brings, so the crystal may be unstable against one.", "The values with spin–orbit coupling rest on a further run, with no atom moved. All the others leave it out. In our tests on six compounds, our DFT code and VASP differed by 0.01 eV per atom on average in the coupling's effect on the formation energy.", "The hull is built from a list of measured and predicted phases of these elements, in the same method. Most of those were relaxed by a learned potential and then loosely by DFT, which in a few left the potential's cell as it was.", "In our tests the cohesive energies of 22 transition metals missed by 0.4 eV per atom on average, and a compound carries its elements' errors in proportion.", "The states at the Fermi level are averaged over about 0.1 eV.", "A label such as Sr1 counts that element's sites, in the structure's order.", "The formation energy is relative to fcc Sr (ferromagnetic in r²SCAN, unlike the real metal; the moments lower that metal by about 8 meV per Sr atom), fcc Pt and tetragonal In.", "Our list of phases has no other structure of this formula, so none was compared."], "values": {"formation_energy_eV_per_atom": -0.817, "energy_above_hull_meV_per_atom": 0, "cohesive_energy_eV_per_atom": 4.18, "band_gap_eV": 0.0, "states_at_fermi_level_per_eV_per_atom": 0.42, "unenhanced_sommerfeld_coefficient_mJ_per_K2_per_mol_of_atoms": 0.98, "density_g_per_cm3": 9.49, "volume_Å3_per_atom": 23.7, "magnetic_order": "none", "formation_energy_with_spin_orbit_eV_per_atom": -0.792, "band_gap_with_spin_orbit_eV": 0.0, "states_at_fermi_level_with_spin_orbit_per_eV_per_atom": 0.42, "dimensions_of_bonding": 3, "is_polar": false, "nearest_neighbours_Å": {"Pt–In": 2.67, "Sr–Pt": 2.94}, "neighbours": {"Sr1": "6 Pt at 3.43 Å and 9 In (3 at 3.67 and 6 at 3.71 Å)", "Sr2": "5 Pt (1 at 2.94 and 4 at 3.23 Å) and 8 In (2 at 3.33, 2 at 3.39 and 4 at 3.41 Å)", "Sr3": "6 Pt (2 at 3.33 and 4 at 3.54 Å) and 10 In at 3.57 to 3.74 Å", "Pt1": "5 In (3 at 2.67 and 2 at 2.82 Å) and 4 Sr at 3.54 Å", "Pt2": "6 In (2 at 2.70 and 4 at 2.93 Å) and 3 Sr (1 at 2.94 and 2 at 3.33 Å)", "Pt3": "5 In (1 at 2.75, 1 at 2.79 and 3 at 2.80 Å) and 4 Sr (2 at 3.23 and 2 at 3.43 Å)", "In1": "3 Pt at 2.67 Å and 6 Sr at 3.57 Å", "In2": "4 Pt (2 at 2.67 and 2 at 2.80 Å), 4 In at 3.27 Å and 4 Sr (2 at 3.39 and 2 at 3.61 Å) [distorted cuboctahedron]", "In3": "4 Pt (1 at 2.70, 2 at 2.80 and 1 at 2.82 Å), 4 In (2 at 3.16 and 2 at 3.27 Å) and 4 Sr (1 at 3.33, 2 at 3.65 and 1 at 3.67 Å) [distorted cuboctahedron]", "In4": "4 Pt (1 at 2.75, 1 at 2.79 and 2 at 2.93 Å), 3 In (2 at 3.16 and 1 at 3.17 Å) and 5 Sr (2 at 3.41, 2 at 3.71 and 1 at 3.74 Å) [distorted cuboctahedron]"}, "lowest_mixture_of_other_formulas": [{"formula": "Sr3Pt4In4", "space_group": "Immm", "share_of_atoms": 0.407, "formation_energy_eV_per_atom": -0.853, "structure_is_from": "Alexandria"}, {"formula": "Sr4Pt9In13", "space_group": "P-6m2", "share_of_atoms": 0.385, "formation_energy_eV_per_atom": -0.768, "structure_is_by_analogy": true}, {"formula": "SrPtIn2", "space_group": "Cmcm", "share_of_atoms": 0.207, "formation_energy_eV_per_atom": -0.8, "structure_is_from": "the Materials Project"}], "energy_above_that_mixture_meV_per_atom": -8}, "structure": {"cell": {"a": 14.725, "c": 4.544}, "sites": [["Sr", "2c", "1/3", "2/3", 0], ["Sr", "3f", 0.4482, 0, 0], ["Sr", "3g", 0.8131, 0, 0.5], ["Pt", "3f", 0.1815, 0, 0], ["Pt", "3f", 0.6476, 0, 0], ["Pt", "6k", 0.1698, 0.4823, 0.5], ["In", "1a", 0, 0, 0], ["In", "3g", 0.2772, 0, 0.5], ["In", "6j", 0.1839, 0.3793, 0], ["In", "6k", 0.1245, 0.645, 0.5]], "relaxed_in": "r²SCAN", "before_relaxation": {"source": "a calculated one from the Materials Project", "space_group": "P-62m", "cell": {"a": 14.728, "c": 4.553}, "sites": [["Sr", "2c", "1/3", "2/3", 0], ["Sr", "3f", 0.4488, 0, 0], ["Sr", "3g", 0.8136, 0, 0.5], ["Pt", "3f", 0.1814, 0, 0], ["Pt", "3f", 0.6486, 0, 0], ["Pt", "6k", 0.1692, 0.4824, 0.5], ["In", "1a", 0, 0, 0], ["In", "3g", 0.277, 0, 0.5], ["In", "6j", 0.1835, 0.3791, 0], ["In", "6k", 0.1247, 0.6456, 0.5]]}}, "notes_on_the_results": {"notes": ["The relaxed crystal is itself among the listed phases, one from the Materials Project, and the Materials Project or the COD lists a sample in its space group.", "No lower state came from starting with parallel or opposed spins."]}, "run_times": {"relaxation_and_ground_state": ["The learned potential PET-MAD, first guess at the structure, which DFT may not use (36 atoms): 16 s on 4 vCPUs (AMD EPYC).", "Our DFT code, r²SCAN single point, 12 runs: from 24 s (36 atoms, 72 k-points, light settings) to 1.7 min (72 atoms, 36 k-points, spin-polarised, light settings) on 16 vCPUs (AMD EPYC), summing to 11 min.", "Our DFT code, r²SCAN relaxation (36 atoms, 81 k-points, 5 steps): 79 s on 16 vCPUs (AMD EPYC).", "Our DFT code, r²SCAN single point with band energies (36 atoms, 81 k-points, bands at 64 k-points): 2.0 min on 16 vCPUs (AMD EPYC).", "Our DFT code, r²SCAN single point with density of states (36 atoms, 28 k-points, 224-point k-mesh for the density of states): 48 s on 16 vCPUs (AMD EPYC).", "Our DFT code, r²SCAN+SOC single point with density of states (36 atoms, 28 k-points, 224-point k-mesh for the density of states): 3.2 min on 16 vCPUs (AMD EPYC).", "Together these used 4.9 vCPU-hours."]}}